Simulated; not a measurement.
{"molecule": "Zr(iPr)(OMe)3", "what": "The cross section and rate for the ionisation of isopropyltrimethoxozirconium by electrons, with its polarisability, in the gas", "formula": "C6H16O3Zr", "ligands": {"iPr": "isopropyl", "OMe": "methoxo"}, "about": "Each species is calculated as one molecule in vacuum, in its lowest form found. Molecules are chosen to fill series, and some have never been made.", "series": ["The ions of M(iPr)(OMe)3, in the gas", "The ions of Zr(OMe)3X, in the gas"], "method": {"structure": "The lowest form found of the neutral, a singlet, from starts that the learned potential OrbMol-v2 proposed. It was relaxed in ωB97X-D3(BJ), in PySCF.", "cross_section": "The binary-encounter-Bethe (BEB) model of Kim and Rudd (Phys. Rev. A 50, 3954), a formula with no fitted constant, on the binding and kinetic energies of Hartree–Fock orbitals from PySCF 2.15.1. Those are in def2-TZVP. The level with the largest share (100%) of the orbital that ωB97X-D3(BJ)'s ion lacks is moved to ωB97M-V's vertical ionisation energy, as is any that lies above that, and the others keep Hartree–Fock's energies, which are often too deep. The rates depend strongly on those levels, so they're rougher than the peak. It's the total over all the ions that a collision gives, but leaves out excitation followed by autoionisation. Orbitals of like energies are listed together. Atoms beyond Ne have that basis uncontracted, and SBKJC core potentials, after Huo and Kim (Chem. Phys. Lett. 319, 576). Ionisation from those cores is left out.", "on_G₀W₀'s_levels": "The same sum, on ωB97X-D3(BJ)'s orbitals in that basis, with their binding energies from PySCF's G₀W₀ (density-fitted, by analytic continuation), and with no level moved. Each estimates a band of the photoelectron spectrum, without spin–orbit coupling, though beyond about 20 eV a real band often breaks up into satellites. Levels that DFT puts deeper than 40 eV only keep DFT's energies, and are marked so. A level's make-up is Löwdin's, in the free atoms' orbitals.", "dipole_and_polarisability": "ωB97M-V without its VV10 term, in PySCF, with all electrons in x2c-TZVPPall and diffuse functions. The polarisability is the electronic part alone, from the dipole in small static fields."}, "checks_against_measurements": ["On 1 measured peak cross section of a transition metal's compound, BEB on Hartree–Fock's levels is off by 0.30 Å² (2.0%), but that is too few to judge. BEB on G₀W₀'s levels is off by 9.7%.", "The rates, and the cross sections away from the peak, aren't checked.", "On 23 measured first photoelectron bands of transition metals' compounds (mostly closed shells), G₀W₀ is off by a mean of 0.25 eV (2.6%) and at most 0.7 eV, which passes the limit of 5% that was set beforehand. Their deeper levels aren't checked.", "On 16 measured polarisabilities (of hydrides, halides, three metallocenes and OsO4), ωB97M-V is off by a mean of 0.31 Å³ (3.6%), which passes the limit of 6% that was set beforehand, as do its trends. It had no case like this one, so this counts as unchecked."], "vertical_ionisation_energy_eV": {"ωB97M-V": 7.93, "PBE0-D3(BJ)": 7.74, "r²SCAN-D4": 7.54, "B2GP-PLYP-D3(BJ)": 7.82}, "Hartree–Fock_orbitals_[binding_eV,kinetic_eV,electrons]": [[9.0, 34.6, 2, "moved to the ionisation energy"], [11.6, 53.8, 2], [11.9, 50.2, 6], [12.3, 45.7, 4], [12.4, 31.8, 2], [12.5, 35.2, 2], [14.1, 26.6, 2], [14.6, 27.5, 2], [15.5, 24.7, 2], [16.0, 25.4, 2], [16.3, 45.0, 4], [16.6, 34.8, 8], [16.9, 44.7, 6], [20.5, 33.5, 2], [24.4, 43.9, 6], [24.8, 34.6, 2], [27.8, 34.5, 2], [35.1, 69.9, 6], [41.2, 41.2, 2], [42.1, 42.4, 4], [68.6, 27.7, 2], [305.7, 436.0, 12], [558.7, 794.4, 6]], "BEB_cross_section_Å²": {"8 eV": 0.0147, "10 eV": 0.462, "12 eV": 0.922, "15 eV": 3.05, "20 eV": 8.1, "30 eV": 16.1, "50 eV": 23.2, "70 eV": 25.1, "100 eV": 24.9, "200 eV": 20.3, "500 eV": 12.1, "1000 eV": 7.42}, "its_peak": {"eV": 80, "Å²": 25.3}, "BEB_rate_coefficient_for_Maxwellian_electrons_m³_per_s": {"kT = 2 eV": {"value": 6.7e-16, "with_the_methods'_highest_and_lowest_ionisation_energies": [6.7e-16, 8.1e-16]}, "kT = 3 eV": {"value": 4.8e-15, "with_the_methods'_highest_and_lowest_ionisation_energies": [4.8e-15, 5.3e-15]}, "kT = 5 eV": {"value": 3e-14, "with_the_methods'_highest_and_lowest_ionisation_energies": [3e-14, 3.2e-14]}, "kT = 10 eV": {"value": 1.6e-13, "with_the_methods'_highest_and_lowest_ionisation_energies": [1.6e-13, 1.7e-13]}}, "on_G₀W₀'s_levels": {"G₀W₀_levels_[binding_eV,kinetic_eV,electrons,make-up]": [[8.1, 36.0, 2, "58% C 2p"], [10.1, 57.6, 2, "76% O 2p"], [10.5, 53.1, 6, "67% O 2p"], [11.0, 49.1, 4, "56% O 2p"], [11.6, 30.8, 2, "56% C 2p, 39% H 1s"], [11.6, 34.4, 2, "72% C 2p, 23% H 1s"], [13.2, 27.2, 2, "59% C 2p, 38% H 1s"], [13.6, 28.3, 2, "68% C 2p, 28% H 1s"], [14.4, 25.2, 2, "65% C 2p, 29% H 1s"], [14.8, 26.7, 2, "65% C 2p, 27% H 1s"], [15.0, 43.8, 4, "38% C 2p, 36% O 2p"], [15.3, 33.2, 8, "48% C 2p, 24% O 2p"], [15.4, 43.3, 4, "40% O 2p, 32% C 2p"], [15.4, 51.7, 2, "53% O 2p, 24% C 2p"], [18.2, 34.3, 2, "32% C 2s, 32% H 1s"], [21.7, 45.9, 6, "35% C 2s, 32% H 1s"], [21.8, 35.6, 2, "49% C 2s, 34% H 1s"], [23.9, 35.3, 2, "63% C 2s, 25% H 1s"], [29.8, 70.7, 6, "61% O 2s"], [36.7, 41.0, 6, "92% Zr 4p"], [60.3, 27.8, 2, "96% Zr 4s", "DFT's"], [279.7, 435.6, 12, "99% C 1s", "DFT's"], [522.4, 793.8, 6, "100% O 1s", "DFT's"]], "BEB_cross_section_Å²": {"10 eV": 0.389, "12 eV": 1.57, "15 eV": 4.4, "20 eV": 10.8, "30 eV": 19.9, "50 eV": 27.5, "70 eV": 29.3, "100 eV": 28.7, "200 eV": 23.1, "500 eV": 13.7, "1000 eV": 8.32}, "its_peak": {"eV": 76, "Å²": 29.4}, "BEB_rate_coefficient_for_Maxwellian_electrons_m³_per_s": {"kT = 2 eV": 8.8e-16, "kT = 3 eV": 6.5e-15, "kT = 5 eV": 4e-14, "kT = 10 eV": 2e-13}, "agreement": "Its first level, at 8.11 eV, is 2% above ωB97M-V's vertical ionisation energy. Its peak is 16% above that on Hartree–Fock's levels, and its rate at kT = 3 eV is 36% above theirs."}, "in_ωB97M-V": {"dipole_moment_D": 1.81, "mean_polarisability_Å³": 20.3}, "atoms_in_ωB97X-D3(BJ)_Å": "Zr 0.000 0.000 0.000; C 1.842 1.430 2.047; C 0.541 0.621 2.075; C -0.618 1.414 2.690; H 2.141 1.779 3.054; H 1.741 2.333 1.417; H 2.685 0.843 1.642; H 0.702 -0.301 2.669; H -0.389 1.763 3.716; H -0.847 2.316 2.094; H -1.543 0.817 2.747; C -2.782 -1.804 0.191; O -1.613 -1.040 0.194; H -3.521 -1.390 -0.518; H -2.569 -2.848 -0.101; H -3.238 -1.814 1.196; C 2.546 -1.760 -1.203; O 1.514 -1.021 -0.622; H 3.406 -1.827 -0.514; H 2.891 -1.286 -2.139; H 2.212 -2.786 -1.437; C -0.454 2.826 -1.688; O -0.250 1.677 -0.921; H 0.253 2.865 -2.535; H -1.482 2.852 -2.092; H -0.303 3.730 -1.073", "run_times": ["ωB97X-D3(BJ) relaxations of a neutral species, with its vibrations, and its single points in four functionals and with spin–orbit coupling, and its ions at that structure, its Hartree–Fock orbitals and its dipole in small fields, in PySCF (26 atoms): 1,305 s on 16 vCPUs (Intel Xeon).", "ωB97X-D3(BJ) single points of a neutral and its cation, with the neutral's Hartree–Fock orbitals and G0W0 levels, in PySCF (26 atoms): 180 s on 16 vCPUs (AMD EPYC)."]}